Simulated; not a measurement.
{"material": "Sb(0001) on KCl(001) (rock salt structure)", "family": "metal films on oxides and halides", "design": {"metal": "Sb(0001)", "substrate": "KCl(001)"}, "interface": "Sb(0001) on KCl(001) (rock salt structure)", "metal_structure": "α-arsenic", "model": "A clean film on a clean face, at 0 K. It is strained to a common cell with at least six of its atoms to a layer, and never to a smaller one or a multiple of that, even where the two lattices match, so it usually meets the face at many different sites. The work of adhesion is the work to part them, or twice the metal's surface energy if that is less. The contact angle follows from it by the Young–Dupré equation.", "method": "r²SCAN+rVV10 with PAW, in the DFT code. The learned potential PET-MAD searched for the face's reconstruction and the film's placing, and DFT relaxed the lowest that it found, with the ceramic's lower half held and the film's outer layers rigid. There is no dipole correction. Each material's crystal, the ceramic's surface energy and the metal's were calculated once beforehand, and aren't among this design's timed runs. The crystals are from the DFT code, and a surface energy whose method isn't given above is from the DFT code.", "check_against_measurements": {"summary": "The work of adhesion was compared with published wetting, mostly read at second hand (Harding 1970, Ogino 1973, Li 1992, Gladkikh 2015, and others). Nearly all is of liquid drops, whose works were divided by 0.78, the median ratio of the liquids' measured tensions to the calculated surface energies. On 46 pairs, changes were 0.73 J/m² off, against 0.84 for predicting none, but changes of substrate alone were no better than predicting none, and Fe, Co and Ni on silica came out about 1 J/m² too low. So the least change is supported only for a change of metal. A single contact angle, fitted to all pairs, does better, at 0.60. Pairs that reacted in the laboratory were left out, though some are allowed here, such as Ti on MgO. The angle was not scored, and the height and the barrier are unchecked. Three pairs that were found later, on Y₂O₃ and BaTiO₃, were missed by 0.4 to 0.6 J/m², and leave those figures nearly as they are. Only 16 of the listed crystals were compared, so the rest are unchecked, as are films of Sb, Bi and compounds.", "properties": {"work of adhesion": {"bar": "missed, with an error in a change of 0.73 J/m² where at most 0.45 was allowed, and 73% of signs right where 80% were needed", "least_change_taken_as_resolved": "0.8 J/m²"}}, "failed": {"a work of adhesion's change between two substrates": "an error in a change of 0.68 J/m², against a bar of 0.45 and 0.60 for predicting no change"}}, "work_of_adhesion_J_per_m2": 0.18, "work_to_part_J_per_m2": 0.18, "work_to_part_before_sides_relax_J_per_m2": 0.18, "work_to_part_by_PET_MAD_J_per_m2": 0.08, "given_back_as_sides_relax_J_per_m2": {"film": 0.0, "ceramic": 0.0}, "contact_angle_degrees": 114, "metal_surface_energy_J_per_m2": 0.3, "ceramic_surface_energy_mean_of_both_faces_J_per_m2": 0.21, "first_layer_above_highest_ceramic_atom_angstrom": 3.51, "first_layer_to_nearest_ceramic_atom": {"Sb–K": {"least_angstrom": 3.68, "mean_angstrom": 4.07, "film_atoms": 6, "film_atoms_near_the_least": 2, "near_means_within_angstrom": 0.35}, "Sb–Cl": {"least_angstrom": 3.69, "mean_angstrom": 4.05, "film_atoms": 6, "film_atoms_near_the_least": 2, "near_means_within_angstrom": 0.35}}, "in_the_top_angstrom_of_a_cell_of_the_bare_face": "1 Cl and 1 K", "area_angstrom2": 97.2, "film_principal_strains": [0.0188, -0.0197], "angle_as_laid_between_film_shortest_in_plane_bond_and_face_shortest_repeat_degrees": 0.0, "k_mesh": [6, 1, 1], "electron_barrier_with_HSE06_edges_eV": 3.36, "ceramic_HSE06_gap_on_its_mesh_eV": 6.6, "barrier_range_over_the_middle_atoms_eV": 0.1, "barrier_definition": "The bulk's HSE06 conduction edge, lined up on the electrostatic potential at the slab's middle atoms, less the slab's r²SCAN+rVV10 Fermi level. The range is the span of those atoms' line-ups. That span is between single sites of a thin, relaxed slab, and isn't the mean's error. In 173 test designs the innermost atoms alone moved the mean by at most about 0.25 eV.", "crystals": ["Sb is indexed in R-3m, with a = 4.328 Å, c = 11.344 Å, as DFT relaxed it. It started from the Crystallography Open Database's entry 9009655, which PET-MAD relaxed first."], "structure_relaxed_by_PET_MAD": {"cell_angstrom": [[4.409, 0.0, 0.0], [0.0, 22.045, 0.0], [0.0, 0.0, 30.286]], "elements": ["K", "K", "K", "K", "K", "Cl", "Cl", "Cl", "Cl", "Cl", "K", "K", "K", "K", "K", "Cl", "Cl", "Cl", "Cl", "Cl", "K", "K", "K", "K", "K", "Cl", "Cl", "Cl", "Cl", "Cl", "Sb", "Sb", "Sb", "Sb", "Sb", "Sb", "Sb", "Sb", "Sb", "Sb", "Sb", "Sb", "Sb", "Sb", "Sb", "Sb", "Sb", "Sb", "Sb", "Sb", "Sb", "Sb", "Sb", "Sb", "Sb", "Sb", "Sb", "Sb", "Sb", "Sb", "Sb", "Sb", "Sb", "Sb", "Sb", "Sb"], "positions_angstrom": [[2.206, 2.204, 5.518], [2.206, 6.613, 5.518], [2.206, 11.022, 5.518], [2.206, 15.431, 5.518], [2.206, 19.84, 5.518], [0.0, 0.0, 5.5], [0.0, 4.409, 5.5], [0.0, 8.818, 5.5], [0.0, 13.227, 5.5], [0.0, 17.636, 5.5], [0.0, 0.0, 8.635], [0.0, 4.409, 8.635], [0.0, 8.818, 8.635], [0.0, 13.227, 8.635], [0.0, 17.636, 8.635], [2.204, 2.204, 8.635], [2.204, 6.613, 8.635], [2.204, 11.022, 8.635], [2.204, 15.431, 8.635], [2.204, 19.84, 8.635], [2.213, 2.177, 11.752], [2.213, 6.601, 11.793], [2.212, 11.03, 11.792], [2.212, 15.451, 11.746], [2.214, 19.838, 11.791], [0.009, -0.011, 11.771], [0.006, 4.381, 11.739], [0.011, 8.817, 11.794], [0.005, 13.251, 11.737], [0.009, 17.641, 11.781], [0.081, 5.129, 15.594], [2.282, 23.482, 15.569], [0.079, 12.399, 15.592], [2.283, 8.761, 15.62], [0.078, 19.799, 15.532], [2.282, 16.089, 15.565], [2.284, 3.909, 17.088], [0.079, 22.265, 17.054], [2.286, 11.233, 17.124], [0.08, 7.58, 17.126], [2.284, 18.589, 17.037], [0.079, 14.902, 17.067], [2.285, 6.409, 19.494], [0.081, 2.734, 19.494], [2.285, 13.757, 19.494], [0.081, 10.083, 19.494], [2.285, 21.105, 19.494], [0.081, 17.431, 19.494], [0.081, 5.184, 21.005], [2.285, 23.554, 21.005], [0.081, 12.532, 21.005], [2.285, 8.858, 21.005], [0.081, 19.88, 21.005], [2.285, 16.206, 21.005], [2.285, 3.959, 23.276], [0.081, 22.33, 23.276], [2.285, 11.308, 23.276], [0.081, 7.633, 23.276], [2.285, 18.656, 23.276], [0.081, 14.982, 23.276], [2.285, 6.409, 24.786], [0.081, 2.734, 24.786], [2.285, 13.757, 24.786], [0.081, 10.083, 24.786], [2.285, 21.105, 24.786], [0.081, 17.431, 24.786]]}, "structure_relaxed_by_DFT": {"cell_angstrom": [[4.409, 0.0, 0.0], [0.0, 22.045, 0.0], [0.0, 0.0, 30.286]], "elements": ["K", "K", "K", "K", "K", "Cl", "Cl", "Cl", "Cl", "Cl", "K", "K", "K", "K", "K", "Cl", "Cl", "Cl", "Cl", "Cl", "K", "K", "K", "K", "K", "Cl", "Cl", "Cl", "Cl", "Cl", "Sb", "Sb", "Sb", "Sb", "Sb", "Sb", "Sb", "Sb", "Sb", "Sb", "Sb", "Sb", "Sb", "Sb", "Sb", "Sb", "Sb", "Sb", "Sb", "Sb", "Sb", "Sb", "Sb", "Sb", "Sb", "Sb", "Sb", "Sb", "Sb", "Sb", "Sb", "Sb", "Sb", "Sb", "Sb", "Sb"], "positions_angstrom": [[2.206, 2.204, 5.518], [2.206, 6.613, 5.518], [2.206, 11.022, 5.518], [2.206, 15.431, 5.518], [2.206, 19.84, 5.518], [0.0, 0.0, 5.5], [0.0, 4.409, 5.5], [0.0, 8.818, 5.5], [0.0, 13.227, 5.5], [0.0, 17.636, 5.5], [0.0, 0.0, 8.635], [0.0, 4.409, 8.635], [0.0, 8.818, 8.635], [0.0, 13.227, 8.635], [0.0, 17.636, 8.635], [2.204, 2.204, 8.635], [2.204, 6.613, 8.635], [2.204, 11.022, 8.635], [2.204, 15.431, 8.635], [2.204, 19.84, 8.635], [2.198, 2.191, 11.695], [2.2, 6.61, 11.756], [2.201, 11.028, 11.766], [2.198, 15.442, 11.688], [2.203, 19.839, 11.769], [-0.003, -0.003, 11.791], [-0.009, 4.386, 11.706], [0.0, 8.82, 11.804], [-0.009, 13.251, 11.709], [-0.003, 17.634, 11.803], [0.089, 5.121, 15.322], [2.292, 23.472, 15.322], [0.088, 12.421, 15.318], [2.289, 8.761, 15.325], [0.085, 19.809, 15.262], [2.292, 16.104, 15.31], [2.293, 3.9, 16.839], [0.087, 22.255, 16.817], [2.292, 11.226, 16.855], [0.085, 7.576, 16.857], [2.29, 18.592, 16.786], [0.088, 14.901, 16.824], [2.291, 6.411, 19.145], [0.086, 2.737, 19.145], [2.291, 13.759, 19.145], [0.086, 10.085, 19.145], [2.291, 21.107, 19.145], [0.086, 17.433, 19.145], [0.086, 5.186, 20.656], [2.291, 23.557, 20.656], [0.086, 12.534, 20.656], [2.291, 8.86, 20.656], [0.086, 19.882, 20.656], [2.291, 16.208, 20.656], [2.291, 3.961, 22.927], [0.086, 22.332, 22.927], [2.291, 11.31, 22.927], [0.086, 7.636, 22.927], [2.291, 18.658, 22.927], [0.086, 14.984, 22.927], [2.291, 6.411, 24.437], [0.086, 2.737, 24.437], [2.291, 13.759, 24.437], [0.086, 10.085, 24.437], [2.291, 21.107, 24.437], [0.086, 17.433, 24.437]]}, "run_times": ["search of a film's placings with PET-MAD (66 atoms): 37 s on 16 vCPUs (AMD EPYC).", "r²SCAN+rVV10 relaxation of a slab, 5 runs (30 to 66 atoms): 17 to 95 s each on 16 vCPUs (AMD EPYC, Intel Xeon).", "r²SCAN+rVV10 relaxation of a joined cell (66 atoms): 191 s on 16 vCPUs (Intel Xeon).", "r²SCAN+rVV10 relaxation of a bare slab, 2 runs (30 atoms): 50 to 98 s each on 16 vCPUs (Intel Xeon).", "r²SCAN+rVV10 relaxation of a bare film in the DFT code, 2 runs (36 atoms): 47 to 92 s each on 16 vCPUs (Intel Xeon).", "r²SCAN+rVV10 single point of a crystal (2 atoms): 8 s on 16 vCPUs (Intel Xeon).", "HSE06 single point of a crystal (2 atoms): 11 s on 16 vCPUs (Intel Xeon).", "r²SCAN+rVV10 single point of a joined cell (66 atoms): 34 s on 16 vCPUs (Intel Xeon)."]}